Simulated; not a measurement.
{"formula": "OsO4", "space_group": "C2/c", "property": "relaxed structure and ground state", "method": {"name": "BEEF-vdW", "program": "VASP 6.6.1", "in_general": "The crystal is relaxed with density functional theory in VASP, a plane-wave PAW code, using BEEF-vdW, a nonlocal van der Waals functional that was trained on molecules, solids and surfaces, with spin. DFT starts from a learned potential's guess (PET-MAD or PET-OMat) where that lies near the starting structure, and from the starting structure too where the guess goes far. A few collinear magnetic orders are tried wherever a moment survives, and the relaxation keeps the starting symmetry unless such an order lowers it. All this is at 0 K, for perfectly ordered crystals, without zero-point energy, spin–orbit coupling or a Hubbard U. VASP gives the energies, forces and stresses, and our own optimiser moves the atoms and the cell, with the stress corrected for the finite cutoff.", "caveats": ["An early structure has it in C2. This is the later one, in C2/c."]}, "structure": {"cell": {"a": 9.774, "b": 4.733, "c": 9.046, "beta": 116.59}, "sites": [["Os", "4e", 0, 0.2384, 0.25], ["O", "8f", 0.1118, 0.0286, 0.4147], ["O", "8f", 0.1145, 0.4481, 0.1972]], "relaxed_in": "BEEF-vdW", "starting_structure": "a calculated one from the Materials Project", "before_relaxation": {"space_group": "C2/c", "cell": {"a": 9.322, "b": 4.436, "c": 8.466, "beta": 116.43}, "sites": [["Os", "4e", 0, 0.2467, 0.25], ["O", "8f", 0.1172, 0.0232, 0.4252], ["O", "8f", 0.1192, 0.47, 0.1927]]}}, "values": {"volume_Å3_per_atom": 18.71, "density_g_per_cm3": 4.51, "formation_energy_eV_per_atom": -1.054, "band_gap_eV": 3.43, "least_direct_gap_eV": 3.46, "magnetic_order": "none"}, "notes_on_the_results": {"notes": ["Relaxed OsO₄: space group C2/c, 10 atoms in the primitive cell, 18.71 Å³ per atom, 4.51 g/cm³", "Neighbours: Os has 4 O at 1.72 Å [OsO₄ tetrahedron]. O1 has 1 Os at 1.72 Å. O2 has 1 Os at 1.72 Å.", "The strongest bonds, judged by their lengths, form separate OsO₄ groups, and the shortest contact between those is O–O at 3.20 Å.", "Formation energy: −1.054 eV per atom, from hcp Os (space group P6_3/mmc) and O₂ molecules.", "Magnetism: no moments survive from a start with parallel spins.", "Band gap (BEEF-vdW): 3.43 eV, indirect, from the zone-boundary point k = (0.5, 0.5, −0.5) to the zone-boundary point k = (1, 0, 0). The least direct gap is 3.46 eV, at the zone-boundary point k = (1, 0, 0). Here k is in the reciprocal axes of the conventional cell."]}, "run_times": {"this_calculation": ["VASP, BEEF-vdW single point (10 atoms, 30 k-points, spin-polarised, light settings): 62 s on 16 vCPUs (AMD EPYC).", "The learned potential PET-OMat, finite-difference Hessian to precondition DFT's relaxation, 2 runs (10 atoms): 7 to 8 s each on 4 vCPUs (AMD EPYC).", "VASP, BEEF-vdW relaxation, 2 runs (10 atoms): 2.8 min (30 k-points, 6 steps) and 3.2 min (120 k-points, 3 steps) on 16 vCPUs (AMD EPYC).", "VASP, BEEF-vdW single point with band energies (10 atoms, 64 k-points, bands at 116 k-points): 1.9 min on 16 vCPUs (AMD EPYC).", "Together these used 2.4 vCPU-hours."]}}